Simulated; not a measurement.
{"formula": "C8HKN4O2", "space_group": "P2_1/c", "property": "electric field gradients and quadrupole couplings", "method": {"name": "r²SCAN+rVV10", "program": "dft", "known_error": "In our tests on 74 crystals, 83 quadrupole couplings of various elements lay typically 10% from the measured ones, and within 25% four times in five, though small ones can be far off."}, "notes": ["The gradients are for atoms at rest. Vzz is the tensor's principal value of largest size. A coupling is the size of eQVzz/h, for the isotope's tabulated quadrupole moment Q (Stone, IAEA, INDC(NDS)-0833, 2021). A site's number counts its element's sites in the structure's order.", "Our tests had no ²H, and no ¹⁴N in a molecule. Where water or a CH₃, NH₃ or NH₄ group turns, a measured coupling is an average, and can be far smaller.", "The remaining notes are on the crystal's structure and ground state.", "The gap in r²SCAN+rVV10 is typically 20 to 30% too narrow, by our tests."], "caution": "Some of these results are doubtful; see the notes after them.", "values": {"sites": {"K": {"Vzz_1e21_V_per_m2": 0.33, "asymmetry": 0.8, "isotope": "39K", "quadrupole_coupling_size_MHz": 0.475, "highest_NQR_line_MHz": 0.261}, "C1": {"Vzz_1e21_V_per_m2": 3.1, "asymmetry": 0.85}, "C2": {"Vzz_1e21_V_per_m2": -3.31, "asymmetry": 0.04}, "C3": {"Vzz_1e21_V_per_m2": 3.51, "asymmetry": 0.43}, "C4": {"Vzz_1e21_V_per_m2": -3.41, "asymmetry": 0.05}, "C5": {"Vzz_1e21_V_per_m2": 1.52, "asymmetry": 0.85}, "C6": {"Vzz_1e21_V_per_m2": -3.61, "asymmetry": 0.05}, "C7": {"Vzz_1e21_V_per_m2": -1.9, "asymmetry": 0.89}, "C8": {"Vzz_1e21_V_per_m2": 2.74, "asymmetry": 0.32}, "O1": {"Vzz_1e21_V_per_m2": -14.7, "asymmetry": 0.15, "isotope": "17O", "quadrupole_coupling_size_MHz": 9.08, "highest_NQR_line_MHz": 2.71}, "O2": {"Vzz_1e21_V_per_m2": -15.6, "asymmetry": 0.06, "isotope": "17O", "quadrupole_coupling_size_MHz": 9.63, "highest_NQR_line_MHz": 2.89}, "N1": {"Vzz_1e21_V_per_m2": -6.6, "asymmetry": 0.11, "Vzz_axis": "at 88° to the line to its nearest atom, an H", "isotope": "14N", "quadrupole_coupling_size_MHz": 3.26, "highest_NQR_line_MHz": 2.53}, "N2": {"Vzz_1e21_V_per_m2": -7.51, "asymmetry": 0.33, "Vzz_axis": "towards a neighbouring C", "isotope": "14N", "quadrupole_coupling_size_MHz": 3.71, "highest_NQR_line_MHz": 3.09}, "N3": {"Vzz_1e21_V_per_m2": -7.14, "asymmetry": 0.35, "Vzz_axis": "towards a neighbouring C", "isotope": "14N", "quadrupole_coupling_size_MHz": 3.53, "highest_NQR_line_MHz": 2.96}, "N4": {"Vzz_1e21_V_per_m2": -7.28, "asymmetry": 0.47, "Vzz_axis": "towards a neighbouring C", "isotope": "14N", "quadrupole_coupling_size_MHz": 3.6, "highest_NQR_line_MHz": 3.12}, "H": {"Vzz_1e21_V_per_m2": 3.29, "asymmetry": 0.13, "isotope": "2H", "quadrupole_coupling_size_MHz": 0.228, "highest_NQR_line_MHz": 0.178}}}, "structure": {"cell": {"a": 4.007, "b": 9.324, "c": 21.457, "beta": 95.96}, "sites": [["K", "4e", 0.1535, 0.1122, 0.402], ["C", "4e", 0.1754, 0.1232, 0.2211], ["C", "4e", 0.2693, 0.5164, 0.4387], ["C", "4e", 0.3194, 0.1986, 0.6552], ["C", "4e", 0.3323, 0.7319, 0.9609], ["C", "4e", 0.3456, 0.0558, 0.172], ["C", "4e", 0.3756, 0.5926, 0.6676], ["C", "4e", 0.3915, 0.6512, 0.4219], ["C", "4e", 0.4387, 0.1609, 0.1311], ["O", "4e", 0.0581, 0.0664, 0.2651], ["O", "4e", 0.3568, 0.0807, 0.6326], ["N", "4e", 0.1622, 0.2294, 0.7072], ["N", "4e", 0.17, 0.0967, 0.9494], ["N", "4e", 0.2728, 0.6422, 0.9956], ["N", "4e", 0.3928, 0.7166, 0.6639], ["H", "4e", 0.0652, 0.1511, 0.7331]], "relaxed_in": "r²SCAN+rVV10", "starting_structure": "a calculated one from the Materials Cloud three-dimensional crystals database, as copied in the data set Massive Atomic Diversity"}, "ground_state": {"method": "r²SCAN+rVV10", "program": "dft", "energy_above_hull_meV_per_atom": 300, "magnetic_order": "none"}, "notes_on_the_results": {"notes": ["By Löwdin's projections, N2's p orbital along the axis of Vzz holds 1.49 electrons, and the two across it 1.12 each on average; N3's p orbital along the axis of Vzz holds 1.48 electrons, and the two across it 1.14 each on average; N4's p orbital along the axis of Vzz holds 1.48 electrons, and the two across it 1.14 each on average. These counts move charge from anions to cations, so they compare only between sites with like neighbours, and to about 0.03 electron. In our tests such counts followed large changes of a gradient, but not always those of about 10%.", "Where the asymmetry is near 1, Vzz's sign and axis say little."]}, "run_times": {"this_property": ["r²SCAN+rVV10 single point with electric field gradients (64 atoms, 48 k-points): 32 s on 16 vCPUs (Intel Xeon).", "r²SCAN+rVV10 single point (64 atoms, 48 k-points): 56 s on 16 vCPUs (Intel Xeon).", "Together these used 23 vCPU-minutes."]}}